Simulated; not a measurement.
{"formula": "Te", "space_group": "P6_3mc", "property": "orbital make-up of the electronic states", "method": {"name": "r²SCAN+rVV10, with Löwdin's projections of the states", "program": "our DFT code", "known_error": "In our tests on 61 crystals, our DFT code and VASP agreed within 0.05 eV on a centre and 1 point on a share nine times in ten, but another choice of orbitals often changes a share by 10 to 60% of itself, and typically moves a centre by 0.1 eV, or by 0.3 for an early metal's d and 0.7 for a metal's p."}, "notes": ["Our DFT code projects the states on free atoms' orbitals, made orthogonal by Löwdin's method, and our own script averages over energy, so counts and shares are approximate.", "A shell's centre is the mean energy of the middle 80% of its filled states, over all its element's atoms, and its marks are the means around their 10% and 90% points. Its count includes its share of the bonds, so a formally empty shell has one too.", "Energies are from the valence-band top, and states are counted down to −17 eV. A shell may have gaps between its marks, so its centre is a mean and needn't be a level. Weight in a distant band can pull a mark far out, and the centre too.", "The shares of the highest filled and the lowest empty state are means over any states that are degenerate with them. Those within 0.3 eV can differ, since a flatter band nearby can outweigh that state.", "The rest of the states lies in shells that aren't named, such as most elements' outer s, or in no orbital, as between the atoms.", "These states are calculated without spin–orbit coupling, which would split Te 5p, and could mix or swap the make-up of the band edges.", "The remaining notes are on the crystal's structure and ground state.", "The ground state's two gaps alone don't show whether spin–orbit coupling has inverted the bands."], "caution": "The crystal's structure or ground state is in some doubt; see the notes after the results.", "structure": {"cell": {"a": 4.198, "c": 13.204}, "sites": [["Te", "2a", 0, 0, 0], ["Te", "2b", "1/3", "2/3", 0.1394], ["Te", "2b", "1/3", "2/3", 0.7784]], "relaxed_in": "r²SCAN+rVV10", "starting_structure": "a calculated one from the Open Quantum Materials Database"}, "values": {"filled_shells": {"Te 5s": {"electrons_per_atom": 1.9, "centre_eV": -11.35, "lower_mark_eV": -13.6, "upper_mark_eV": -6.6}, "Te 5p": {"electrons_per_atom": 4.0, "centre_eV": -3.11, "lower_mark_eV": -6.7, "upper_mark_eV": -0.8}}, "shares_within_0.3_eV_of_the_valence_band_top_percent": {"Te 5p": 88, "Te 5s": 10, "the rest": 2}, "shares_within_0.3_eV_of_the_conduction_band_bottom_percent": {"Te 5p": 90, "Te 5s": 8, "the rest": 2}, "shares_of_the_highest_filled_state_percent": {"Te 5p": 79, "Te 5s": 14, "the rest": 7}, "shares_of_the_lowest_empty_state_percent": {"Te 5p": 80, "Te 5s": 17, "the rest": 3}}, "ground_state": {"method": "r²SCAN+rVV10", "program": "our DFT code", "energy_above_hull_meV_per_atom": 82, "magnetic_order": "none"}, "notes_on_the_results": {"notes": ["The remaining notes are on the crystal's structure and ground state.", "The crystal's relaxation began in space group Cmc2_1 with 6 atoms in the primitive cell, and ended within 0.03 Å of the higher symmetry of space group P6_3mc.", "The crystal lies 82 meV per atom above another structure of this formula, a measured one (COD 9008580) in space group P3_221, whose strongest bonds, judged by their lengths, form chains.", "In r²SCAN+rVV10, a gap as narrow as this crystal's is often half the real one, or less."]}, "run_times": {"this_property": ["Our DFT code, r²SCAN+rVV10 single point with density of states (6 atoms, 192 k-points, 1,125-point k-mesh for the density of states): 32 s on 16 vCPUs (Intel Xeon)."]}}